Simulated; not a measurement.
{"formula": "Ca2NiRh3Sn4", "space_group": "P-4m2", "property": "optical response and colour of a metal", "method": {"name": "r²SCAN", "program": "dft", "known_error": "In our tests on 21 metals, its reflectance near 633 nm missed the measured one by 4 percentage points in the median, but by 19 to 28 in copper, TiN and AuAl₂, and in an earlier test by 38 in VN."}, "notes": ["The spectrum is that of independent particles, without local fields or spin–orbit coupling. The free electrons' damping isn't calculated, but taken as 0.1 eV. The transitions between bands are smeared by 0.1 eV, and their lifetimes, which would smooth peaks and dips, are left out.", "A reflectance is a flat surface's at normal incidence, and the colour is that of its mirror reflection in daylight. They and ε are means over polarisations. The film is free-standing and has that mean ε, and the sunlight is AM1.5G. The sphere is far smaller than the wavelength, and a value for a range is a mean over photon energy.", "The lowest plasmon is taken as the first energy at which ε₁ rises through zero with an ε₂ under 2, or under 5 if that zero is sharp. The strongest peak of energy loss can lie far higher. Over 8 eV ε₁ often grazes zero, so the plasmon can be many eV wide, and another zero could have counted. Its energy hasn't been tested against measurement."], "structure": {"cell": {"a": 4.477, "c": 10.535}, "sites": [["Ca", "2g", 0, 0.5, 0.2399], ["Ni", "1a", 0, 0, 0], ["Rh", "1b", 0.5, 0.5, 0], ["Rh", "2g", 0, 0.5, 0.6334], ["Sn", "1c", 0.5, 0.5, 0.5], ["Sn", "1d", 0, 0, 0.5], ["Sn", "2g", 0, 0.5, 0.8792]], "relaxed_in": "r²SCAN", "starting_structure": "a calculated one from the Alexandria database"}, "values": {"unscreened_plasma_energy_of_free_electrons_eV": 4.07, "least_unscreened_plasma_energy_over_polarisations_eV": 2.95, "polarisation_of_plasmon_and_onset": "across c", "lowest_plasmon_eV": 12.3, "interband_onset_eV": null, "reflectance_percent": {"450 nm": 45, "550 nm": 57, "633 nm": 60, "650 nm": 61}, "permittivity_at_633_nm": {"ε1": -6.7, "ε2": 11}, "interband_ε2": {"0.5 eV": 94, "0.75 eV": 56, "1 eV": 31, "1.25 eV": 23, "1.5 eV": 15, "2 eV": 11, "3 eV": 6.7, "5 eV": 6.3}, "plasmonic_quality_−ε1/ε2_at_633_nm": 0.59, "colour_CIELAB": {"L*": 80, "a*": -1, "b*": 11, "C*": 11}, "sunlight_absorbed_by_an_opaque_piece_percent": 35, "daylight_through_a_10_nm_film_percent": 39, "width_of_hyperbolic_range_eV": 0.0, "absorption_of_a_small_sphere_in_water_um2_per_um3": {"400 to 700 nm": 30, "700 to 1350 nm": 5.6}, "mean_interband_ε2_from_800_to_2500_nm": 38}, "ground_state": {"method": "r²SCAN", "program": "dft", "energy_above_hull_meV_per_atom": 51, "magnetic_order": "none"}, "notes_on_the_results": {"notes": ["The free electrons' plasma energy is 4.07 eV (4.5 across c and 3.0 along c). The plasmon is given for light polarised across c, where the crystal conducts best. That polarisation's ε₁ first rises through zero at 3.51 eV, but with an ε₂ of 5.0 that is too damped to count as a plasmon. With such a loss a zero counts only if its width is under a fifth of its energy, and this one's width is 1.74 eV. The lowest zero that is sharp, or has little loss, is the plasmon at 12.30 eV.", "Up to 8 eV, the mean ε₂ of the transitions between bands has a local peak of 6.6 at 5.3 eV. For light polarised across c, the ε₂ of the transitions between bands is already over 1 at 0.3 eV, the lowest energy that is looked at, so no onset is given. A clear window, in which it stays under 1 just above the plasmon, is looked for only where the plasmon lies under 5 eV.", "At 633 nm, depending on the polarisation, it reflects 58% across c and 64% along c, a contrast of 7 points by the unrounded values.", "Between 0.5 and 5 eV, a small sphere of it in water absorbs with its most prominent peak at 3.40 eV, where its cross-section for each volume is 52 μm² per μm³ and ε is −0.65 + 5.2i. The sphere's plasmon needs ε₁ near −3.5 and a small ε₂.", "From 4.68 eV to 5.66 eV, ε₁ is negative for one polarisation and positive for another, and that is the widest of several such stretches. But to count as hyperbolic it has to be larger in size than ε₂ in both, and no such range is 0.05 eV wide. Within that stretch it comes nearest at 5.36 eV, where ε is 1.4 + 7.4i across c and −0.79 + 5.2i along c."]}, "run_times": {"this_property": ["r²SCAN single point with independent-particle optics (10 atoms, 294 k-points, 147-point k-mesh for the optics, 169 bands, k·p interpolation between the k-points): 2.1 min on 4 vCPUs (AMD EPYC)."]}}